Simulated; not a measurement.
{"material": "WC on 3C-SiC(110)", "family": "contacts to silicon carbide", "design": {"semiconductor": "3C-SiC", "face": "(110)", "contact": "WC"}, "name": "WC on 3C-SiC(110)", "semiconductor": "3C-SiC", "semiconductor_face": "(110)", "contact": "WC", "contact_structure": "WC type", "contact_space_group": "P-6m2", "spin": "none, so any magnetic order is left out", "terminating_element": null, "segregated_element": null, "method": "Periodic cells of alternating semiconductor and contact, each with two interfaces and its own orientation of the contact, which takes the strain. The learned potential PET-MAD chose each cell's endings and arrangement. Our DFT code then relaxed all but the semiconductor's middle in r²SCAN (PAW, 480 eV). A barrier joins r²SCAN's Fermi level to the bulk's HSE06 band edges through the electrostatic potential in that middle, with spin–orbit coupling in the valence edge. It and the interface energy are means of the cell's two interfaces. The interface energy is against the bulk semiconductor and the strained contact, whose strain energy is the learned potential's, at the chemical potentials given, which are in the middle of any range that is left free, and against the pure element for any added atoms. That with no reservoir has each cell at the potentials that favour it least, of those that the two crystals allow. A relaxation has settled once its forces are under 0.12 eV/Å and the next step promises under 0.03 eV, or once they are under 0.35 eV/Å and two steps have gained under 0.03 eV.", "check_against_measurements": {"summary": "This method failed its comparison with measurements on such contacts. Against 8 published barriers of cleanly laid or reacted contacts on bare 6H-SiC, it was 0.39 eV off (root mean square), and 0.18 eV too high on average. Seven more, on oxygen-covered 3C-SiC, were 0.71 eV too low. Over all 15, the difference between two contacts was 0.51 eV off, which is worse than the 0.41 eV of predicting none, and had the right sign in only 12 of 23 pairs that differ by 0.2 eV or more. Most compounds, and interface energies, are unchecked. The calculated gaps are 0.11 to 0.14 eV under the measured ones in Hara's thesis (Kyoto University). So these values are this method's, and aren't known to be a real contact's.", "properties": {}}, "notes": ["with one cell, the barrier is that of the arrangement found, and another search could give a different one", "every interface is clean and at 0 K; the search lets the outer 3 to 4 Å of each crystal mix, which for a reactive metal can take up most or all of the contact, as that may be only 11 Å thick", "the search is short and can miss the lowest arrangement, and the barriers have no image lowering or band bending", "the k-mesh is shifted to leave out the zone's centre, so states at a band's very edge aren't sampled; a negative barrier means that the Fermi level lies in the band, and its size is rough", "VASP supplied the band edges' small steps from the k-mesh to the true extrema, and the spin–orbit shift"], "electron_barrier_eV": 0.61, "hole_barrier_eV": 1.62, "hse06_band_gap_eV": 2.22, "interface_energy_J_per_m2": 3.08, "interface_energy_with_no_reservoir_J_per_m2": 3.22, "values_are": "means over the cells", "cells_without_a_result": 0, "barrier_standard_error_eV": 0.27, "barrier_standard_error_is": "from the 0.27 eV by which such a contact's cells usually scatter", "chemical_potentials_against_the_elements_eV": {"Si": -0.48, "C": -0.23, "W": -0.23}, "cells": [{"contact_face": "(10-10)", "contact_strains_percent": [5.7, 2.4], "area_angstrom2": 53.6, "formula": "C92Si60W36", "electron_barrier_eV": 0.61, "hole_barrier_eV": 1.62, "interface_energy_J_per_m2": 3.08, "k_mesh": [4, 4, 1], "largest_force_eV_per_angstrom": 0.094, "relaxation_settled": true, "thickest_mixed_layer_angstrom": 0.0, "contact_atoms": 68, "contact_atoms_over_3.6_angstrom_from_the_semiconductors": 46, "structure_from_the_learned_potential": {"lattice_angstrom": [[6.157, 0.0, 0.0], [0.0, 8.707, 0.0], [-1.531, 3.636, 37.863]], "species": ["W", "W", "W", "W", "W", "W", "C", "C", "C", "C", "C", "C", "W", "W", "W", "W", "W", "W", "C", "C", "C", "C", "Si", "Si", "C", "C", "Si", "Si", "Si", "Si", "Si", "Si", "C", "C", "C", "C", "C", "C", "C", "C", "Si", "Si", "Si", "Si", "Si", "Si", "C", "C", "Si", "Si", "C", "C", "Si", "C", "Si", "C", "Si", "C", "Si", "C", "Si", "C", "Si", "C", "Si", "C", "Si", "C", "Si", "C", "Si", "C", "Si", "C", "Si", "C", "Si", "C", "Si", "C", "Si", "C", "Si", "C", "Si", "C", "Si", "C", "Si", "C", "Si", "C", "Si", "C", "Si", "C", "Si", "C", "Si", "C", "Si", "C", "Si", "C", "Si", "C", "Si", "C", "Si", "C", "Si", "C", "Si", "C", "Si", "C", "Si", "Si", "Si", "Si", "C", "C", "C", "C", "C", "C", "Si", "Si", "C", "C", "Si", "Si", "Si", "Si", "Si", "Si", "C", "C", "C", "C", "W", "W", "W", "W", "W", "W", "C", "C", "C", "C", "C", "C", "W", "W", "W", "W", "W", "W", "C", "C", "C", "C", "C", "C", "W", "W", "W", "W", "W", "W", "C", "C", "C", "C", "C", "C", "W", "W", "W", "W", "W", "W", "C", "C", "C", "C", "C", "C"], "cartesian_positions_angstrom": [[4.619, 4.43, -16.072], [1.541, 4.43, -16.072], [4.619, 7.342, -16.041], [1.541, 7.342, -16.041], [4.62, 1.525, -16.004], [1.542, 1.525, -16.004], [0.0, 5.883, -15.337], [3.079, 5.883, -15.337], [0.002, 2.972, -15.213], [3.081, 2.972, -15.213], [0.001, 0.093, -15.129], [3.08, 0.093, -15.129], [0.004, 7.255, -13.647], [3.082, 7.255, -13.647], [0.003, 4.431, -13.619], [3.082, 4.431, -13.619], [0.002, 1.638, -13.563], [3.08, 1.638, -13.563], [4.622, 5.774, -13.02], [1.544, 5.774, -13.02], [-0.0, 3.263, -11.684], [3.079, 3.263, -11.684], [4.619, 2.176, -11.538], [1.54, 2.176, -11.538], [0.0, 7.654, -11.489], [3.079, 7.655, -11.489], [1.54, 6.623, -11.393], [4.618, 6.623, -11.393], [3.078, 4.317, -10.073], [0.0, 4.317, -10.073], [0.0, 0.04, -10.018], [3.079, 0.041, -10.018], [4.618, 5.395, -9.992], [1.54, 5.395, -9.992], [4.618, 1.113, -9.992], [1.539, 1.113, -9.992], [3.078, 3.269, -8.492], [0.0, 3.268, -8.494], [-0.0, 7.62, -8.48], [3.079, 7.62, -8.481], [4.618, 2.187, -8.461], [1.54, 2.187, -8.461], [4.618, 6.52, -8.457], [1.54, 6.521, -8.457], [0.001, 4.355, -6.939], [3.078, 4.357, -6.938], [4.618, 1.089, -6.929], [1.54, 1.09, -6.929], [3.079, -0.002, -6.934], [0.001, -0.001, -6.933], [1.539, 5.442, -6.923], [4.619, 5.441, -6.923], [4.618, 6.532, -5.386], [3.079, 3.266, -5.395], [4.618, 2.176, -5.389], [3.078, 7.621, -5.391], [1.539, 6.532, -5.386], [6.157, 3.266, -5.395], [1.539, 2.177, -5.388], [6.157, 7.62, -5.391], [0.0, 0.0, -3.848], [4.618, 5.442, -3.848], [0.0, 4.354, -3.848], [4.618, 1.088, -3.848], [3.079, 0.0, -3.848], [1.539, 5.442, -3.848], [3.079, 4.354, -3.848], [1.539, 1.088, -3.848], [1.539, 2.177, -2.309], [0.0, 7.619, -2.309], [1.539, 6.531, -2.309], [0.0, 3.265, -2.309], [4.618, 2.177, -2.309], [3.079, 7.619, -2.309], [4.618, 6.531, -2.309], [3.079, 3.265, -2.309], [3.079, 4.354, -0.77], [1.539, 1.088, -0.77], [3.079, 0.0, -0.77], [1.539, 5.442, -0.77], [6.157, 4.354, -0.77], [4.618, 1.088, -0.77], [6.157, 0.0, -0.77], [4.618, 5.442, -0.77], [4.618, 6.531, 0.77], [3.079, 3.265, 0.77], [4.618, 2.177, 0.77], [3.079, 7.619, 0.77], [1.539, 6.531, 0.77], [0.0, 3.265, 0.77], [1.539, 2.177, 0.77], [0.0, 7.619, 0.77], [0.0, 0.0, 2.309], [4.618, 5.442, 2.309], [0.0, 4.354, 2.309], [4.618, 1.088, 2.309], [3.079, 0.0, 2.309], [1.539, 5.442, 2.309], [3.079, 4.354, 2.309], [1.539, 1.088, 2.309], [1.539, 2.177, 3.848], [0.0, 7.619, 3.848], [1.539, 6.531, 3.848], [0.0, 3.265, 3.848], [4.618, 2.177, 3.848], [3.079, 7.619, 3.848], [4.618, 6.531, 3.848], [3.079, 3.265, 3.848], [3.078, 4.347, 5.394], [1.539, 1.086, 5.391], [3.078, 0.001, 5.391], [1.539, 5.441, 5.382], [0.0, 4.347, 5.394], [4.618, 1.086, 5.391], [-0.0, 0.001, 5.391], [4.618, 5.441, 5.382], [4.618, 6.544, 6.905], [1.539, 6.545, 6.904], [1.539, 2.156, 6.935], [4.618, 2.156, 6.935], [3.078, 3.236, 6.945], [0.0, 3.236, 6.945], [-0.0, 7.642, 6.946], [3.079, 7.642, 6.946], [4.618, 5.409, 8.38], [1.539, 5.41, 8.379], [3.079, 4.365, 8.457], [0.0, 4.365, 8.457], [4.618, 1.092, 8.527], [1.54, 1.093, 8.527], [0.001, -0.014, 8.538], [3.079, -0.014, 8.539], [4.618, 6.399, 9.939], [1.54, 6.399, 9.939], [4.62, 2.315, 9.958], [1.541, 2.315, 9.958], [-0.0, 7.49, 10.009], [3.078, 7.49, 10.009], [3.08, 3.465, 10.106], [0.001, 3.465, 10.106], [3.083, 5.125, 11.844], [0.005, 5.125, 11.844], [0.004, 8.182, 11.987], [3.082, 8.182, 11.987], [3.081, 2.231, 11.993], [0.002, 2.231, 11.993], [4.622, 6.625, 12.678], [1.544, 6.625, 12.678], [4.621, 3.74, 12.706], [1.542, 3.74, 12.706], [4.622, 0.813, 12.807], [1.543, 0.813, 12.807], [1.546, 5.172, 14.353], [4.624, 5.172, 14.353], [4.624, 8.057, 14.406], [1.546, 8.057, 14.406], [4.624, 2.278, 14.408], [1.546, 2.278, 14.408], [0.007, 6.607, 15.197], [3.085, 6.607, 15.197], [0.006, 3.725, 15.202], [3.085, 3.725, 15.202], [0.006, 0.813, 15.232], [3.085, 0.813, 15.232], [0.008, 2.271, 16.872], [3.087, 2.271, 16.872], [0.008, 5.167, 16.862], [3.087, 5.167, 16.862], [0.008, 8.064, 16.87], [3.087, 8.064, 16.87], [4.626, 0.814, 17.687], [1.547, 0.814, 17.687], [4.626, 3.719, 17.69], [1.547, 3.719, 17.69], [4.626, 6.61, 17.687], [1.548, 6.61, 17.687], [1.549, 2.27, 19.338], [4.627, 2.27, 19.338], [1.549, 5.165, 19.353], [4.627, 5.165, 19.353], [1.549, 8.065, 19.333], [4.627, 8.065, 19.333], [0.008, 0.812, 20.136], [3.087, 0.812, 20.136], [0.009, 3.72, 20.173], [3.088, 3.72, 20.173], [0.01, 6.608, 20.163], [3.088, 6.608, 20.163]]}, "structure_relaxed_in_r2scan": {"lattice_angstrom": [[6.157, 0.0, 0.0], [0.0, 8.707, 0.0], [-1.536, 3.667, 37.856]], "species": ["W", "W", "W", "W", "W", "W", "C", "C", "C", "C", "C", "C", "W", "W", "W", "W", "W", "W", "C", "C", "C", "C", "Si", "Si", "C", "C", "Si", "Si", "Si", "Si", "Si", "Si", "C", "C", "C", "C", "C", "C", "C", "C", "Si", "Si", "Si", "Si", "Si", "Si", "C", "C", "Si", "Si", "C", "C", "Si", "C", "Si", "C", "Si", "C", "Si", "C", "Si", "C", "Si", "C", "Si", "C", "Si", "C", "Si", "C", "Si", "C", "Si", "C", "Si", "C", "Si", "C", "Si", "C", "Si", "C", "Si", "C", "Si", "C", "Si", "C", "Si", "C", "Si", "C", "Si", "C", "Si", "C", "Si", "C", "Si", "C", "Si", "C", "Si", "C", "Si", "C", "Si", "C", "Si", "C", "Si", "C", "Si", "C", "Si", "C", "Si", "Si", "Si", "Si", "C", "C", "C", "C", "C", "C", "Si", "Si", "C", "C", "Si", "Si", "Si", "Si", "Si", "Si", "C", "C", "C", "C", "W", "W", "W", "W", "W", "W", "C", "C", "C", "C", "C", "C", "W", "W", "W", "W", "W", "W", "C", "C", "C", "C", "C", "C", "W", "W", "W", "W", "W", "W", "C", "C", "C", "C", "C", "C", "W", "W", "W", "W", "W", "W", "C", "C", "C", "C", "C", "C"], "cartesian_positions_angstrom": [[4.619, 4.442, -16.091], [1.54, 4.442, -16.091], [4.619, 7.342, -16.091], [1.54, 7.342, -16.091], [4.619, 1.535, -16.043], [1.54, 1.535, -16.043], [0.001, 5.902, -15.352], [3.079, 5.902, -15.352], [0.001, 2.986, -15.232], [3.08, 2.986, -15.232], [0.001, 0.079, -15.173], [3.079, 0.079, -15.173], [0.001, 7.308, -13.677], [3.08, 7.308, -13.677], [0.001, 4.432, -13.642], [3.079, 4.432, -13.642], [0.001, 1.656, -13.555], [3.079, 1.656, -13.555], [4.619, 5.791, -13.026], [1.54, 5.791, -13.026], [0.0, 3.282, -11.702], [3.079, 3.283, -11.702], [4.618, 2.194, -11.532], [1.54, 2.194, -11.532], [0.0, 7.636, -11.484], [3.079, 7.636, -11.484], [1.54, 6.595, -11.386], [4.618, 6.595, -11.386], [3.079, 4.318, -10.062], [0.0, 4.317, -10.062], [0.001, 0.038, -10.026], [3.079, 0.038, -10.026], [4.618, 5.389, -9.979], [1.54, 5.389, -9.979], [4.618, 1.118, -9.996], [1.54, 1.118, -9.996], [3.079, 3.262, -8.487], [0.0, 3.262, -8.487], [0.0, 7.622, -8.48], [3.079, 7.623, -8.48], [4.618, 2.183, -8.461], [1.54, 2.182, -8.46], [4.618, 6.523, -8.455], [1.54, 6.523, -8.455], [0.0, 4.354, -6.939], [3.079, 4.355, -6.938], [4.618, 1.087, -6.928], [1.539, 1.087, -6.927], [3.079, -0.003, -6.932], [0.0, -0.003, -6.932], [1.539, 5.442, -6.921], [4.618, 5.442, -6.92], [4.618, 6.531, -5.384], [3.079, 3.265, -5.394], [4.618, 2.175, -5.39], [3.078, 7.62, -5.388], [1.54, 6.53, -5.384], [6.157, 3.265, -5.394], [1.54, 2.175, -5.389], [6.157, 7.619, -5.388], [0.0, 0.0, -3.848], [4.618, 5.442, -3.848], [0.0, 4.354, -3.848], [4.618, 1.088, -3.848], [3.079, 0.0, -3.848], [1.539, 5.442, -3.848], [3.079, 4.354, -3.848], [1.539, 1.088, -3.848], [1.539, 2.177, -2.309], [0.0, 7.619, -2.309], [1.539, 6.531, -2.309], [0.0, 3.265, -2.309], [4.618, 2.177, -2.309], [3.079, 7.619, -2.309], [4.618, 6.531, -2.309], [3.079, 3.265, -2.309], [3.079, 4.354, -0.77], [1.539, 1.088, -0.77], [3.079, 0.0, -0.77], [1.539, 5.442, -0.77], [6.157, 4.354, -0.77], [4.618, 1.088, -0.77], [6.157, 0.0, -0.77], [4.618, 5.442, -0.77], [4.618, 6.531, 0.77], [3.079, 3.265, 0.77], [4.618, 2.177, 0.77], [3.079, 7.619, 0.77], [1.539, 6.531, 0.77], [0.0, 3.265, 0.77], [1.539, 2.177, 0.77], [0.0, 7.619, 0.77], [0.0, 0.0, 2.309], [4.618, 5.442, 2.309], [0.0, 4.354, 2.309], [4.618, 1.088, 2.309], [3.079, 0.0, 2.309], [1.539, 5.442, 2.309], [3.079, 4.354, 2.309], [1.539, 1.088, 2.309], [1.539, 2.177, 3.848], [0.0, 7.619, 3.848], [1.539, 6.531, 3.848], [0.0, 3.265, 3.848], [4.618, 2.177, 3.848], [3.079, 7.619, 3.848], [4.618, 6.531, 3.848], [3.079, 3.265, 3.848], [3.079, 4.348, 5.395], [1.54, 1.083, 5.387], [3.079, -0.001, 5.395], [1.54, 5.444, 5.381], [0.0, 4.348, 5.395], [4.618, 1.083, 5.387], [0.0, -0.0, 5.395], [4.618, 5.444, 5.381], [4.619, 6.543, 6.911], [1.54, 6.543, 6.911], [1.54, 2.152, 6.931], [4.619, 2.152, 6.931], [3.079, 3.233, 6.94], [0.0, 3.234, 6.94], [0.001, 7.639, 6.951], [3.079, 7.639, 6.951], [4.619, 5.404, 8.375], [1.541, 5.404, 8.375], [3.08, 4.36, 8.451], [0.001, 4.36, 8.451], [4.619, 1.091, 8.516], [1.54, 1.09, 8.516], [0.001, -0.017, 8.549], [3.08, -0.017, 8.549], [4.619, 6.378, 9.956], [1.541, 6.378, 9.956], [4.62, 2.295, 9.952], [1.542, 2.295, 9.952], [0.002, 7.481, 10.017], [3.08, 7.481, 10.017], [3.081, 3.444, 10.107], [0.002, 3.444, 10.107], [3.082, 5.152, 11.858], [0.003, 5.152, 11.858], [0.003, 8.223, 11.994], [3.082, 8.223, 11.994], [3.081, 2.264, 11.995], [0.003, 2.264, 11.995], [4.621, 6.679, 12.668], [1.543, 6.679, 12.668], [4.621, 3.767, 12.699], [1.542, 3.767, 12.699], [4.621, 0.85, 12.793], [1.543, 0.85, 12.793], [1.543, 5.209, 14.352], [4.622, 5.209, 14.352], [4.622, 8.096, 14.411], [1.543, 8.096, 14.411], [4.622, 2.316, 14.414], [1.543, 2.316, 14.414], [0.004, 6.641, 15.179], [3.082, 6.641, 15.179], [0.004, 3.766, 15.187], [3.082, 3.766, 15.187], [0.004, 0.854, 15.217], [3.082, 0.854, 15.217], [0.004, 2.304, 16.864], [3.082, 2.304, 16.864], [0.004, 5.205, 16.847], [3.083, 5.205, 16.847], [0.004, 8.105, 16.856], [3.082, 8.105, 16.856], [4.622, 0.849, 17.66], [1.543, 0.849, 17.66], [4.622, 3.759, 17.66], [1.543, 3.759, 17.66], [4.622, 6.645, 17.655], [1.543, 6.645, 17.655], [1.544, 2.304, 19.317], [4.622, 2.304, 19.317], [1.544, 5.202, 19.332], [4.622, 5.202, 19.332], [1.544, 8.101, 19.313], [4.622, 8.101, 19.313], [0.004, 0.845, 20.102], [3.083, 0.845, 20.102], [0.004, 3.763, 20.134], [3.083, 3.763, 20.134], [0.004, 6.644, 20.132], [3.083, 6.644, 20.132]]}}], "notes_on_the_results": {"notes": ["the search could add or remove atoms at the chemical potentials given, as if from a reservoir, and the interface energy includes what that gained; had the two crystals been their only source, with pure elements left over, the same cells would give 3.22 J/m², or less if those elements reacted in turn"]}, "run_times": ["structure search with the learned potential PET-MAD, 7 runs (169 to 239 atoms): 781 to 1,558 s each on 16 vCPUs (AMD EPYC).", "r²SCAN relaxation in our DFT code (188 atoms): 191 s on 16 vCPUs (Intel Xeon).", "r²SCAN single point in our DFT code (188 atoms): 695 s on 16 vCPUs (Intel Xeon)."]}